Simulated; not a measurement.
{"property": "capture of carriers at a defect's level", "host": "monoclinic HfO₂", "formula": "HfO2", "space_group": "P2_1/c", "defect": "N on a site of O next to Sc on a site of Hf", "symbol": "N_O–Sc_Hf", "level": "(-1/-2)", "lies_on": "site 1 of O's 2 kinds (4 Hf at a mean 2.20 Å in the crystal)", "series": ["Capture at the levels of N_O–Sc_Hf in monoclinic HfO₂", "Capture at the (-1/-2) level of N_O in monoclinic HfO₂, alone and with a neighbouring defect", "Capture at the (-1/-2) level of Sc_Hf in monoclinic HfO₂, alone and with a neighbouring defect"], "method": "Every value is calculated by DFT, and not measured, in our plane-wave PAW DFT code. Each is under its method's name: the screened hybrid HSE06; DD-r²SCAN, which is r²SCAN with a share of 1/ε∞ = 0.22 of unscreened exact exchange; the middle-range hybrid HISS; or plain r²SCAN, whose gap is too narrow. The cell has 144 sites, on r²SCAN's lattice, with one mean-value k-point and smooth cutoffs centred on 510 eV (HSE06 and HISS) and 540 eV (DD-r²SCAN and r²SCAN). Each charge's start came from a search of many sites, shapes and spins in r²SCAN and HSE06, on an earlier build. HSE06 relaxed those starts. To find two states that a downhill path joins, one charge's structure is then given the other charge and relaxed. Each method relaxed both states at those spins, and followed each along the line through the minima, with closed shells kept unpolarised. Lower electronic states were searched for at both minima's structures, and not at the other points. The points take a looser SCF tolerance than the default, which moved a test's energy by under 0.2 meV. Where the carrier leaves its orbital on the defect, the difference of the two curves is extended as a straight line. Levels have Kumagai and Oba's correction (Phys. Rev. B 89, 195205), and count from that method's own band edges. The ions beyond the cell are added, as a second vibration that a point charge displaces, to the relaxation energies, Huang–Rhys factors, light, barriers and cross-sections. Cross-sections follow Alkauskas, Yan and Van de Walle (Phys. Rev. B 90, 075202), on each method's anharmonic curves. All take HSE06's electron–phonon coupling with the bands within 26 meV of the edge, uncorrected for the cell's charge, and a point charge's Sommerfeld factor at HSE06's harmonic mean mass. That analysis is by our own code. There is no spin–orbit coupling, dispersion term, vibrational entropy or narrowing of the gap by vibrations.", "lab_check": {"result": "This kind missed most of the marks that were set before it was compared with measurements. Only its levels passed. The figures are HSE06's, mostly for Si, Ge and GaN, and no gate oxide or silicon nitride was checked.", "levels": "Passed in HSE06 and DD-r²SCAN, and missed in the other two. 55 of 57 were found, and missed by 0.13 eV on average (10% of the gap), and by up to 0.67. DD-r²SCAN's missed by 0.13, HISS's by 0.18 and r²SCAN's by 0.28. Differences within a host missed by 0.14 eV, which is 90% of their mean size, though those over 0.2 eV had the right sign in 93% of pairs. The only three in oxides (Ga₂O₃ and ZnO) were all about 0.4 eV too shallow (34 to 71% of their depth). HSE06's gaps of GaN and AlN are 8% too narrow, and the other hybrids' 5 to 16% too wide. Oxides' gaps may be further off.", "relaxation_energies": "Missed. 20 were too large by 0.17 eV on average (53% of the measured mean), as an offset and not a factor, and the other hybrids' were larger still. In GaN about 0.07 eV of that comes from how the measured ones are defined. Changes within a host were good to 28%, and those over 0.1 eV had the right sign in 96% of pairs. Ten phonon energies were 37% too low, largely as they leave out the ions beyond the cell.", "light": "Missed. All 16 energies were too low, by 0.45 eV on average (17%; DD-r²SCAN's missed by 12% and HISS's by 11%) and by up to 1.3 in ZnO, though changes over 0.2 eV within a host all had the right sign. Ten widths in GaN were within 11% on average, but their order was unreliable.", "cross_sections": "Missed badly. 30 of 44 got a value. The 16 that release under three times their relaxation energy were off by a median factor of 10, and by up to 10⁵. The other 14 were off by a median factor of about 6,000, and by up to 10¹⁰ or more, nearly all too low, as were all 7 at attractive centres.", "barriers": "Missed. The cross-sections' own had a value for only 11, which missed by 0.02 eV on average, or as much as their size. Of the 16 classical barriers on the curves, 8 were under 0.1 eV, and the rest were 0.12 to 2.3 eV. So a high barrier or a small cross-section here doesn't show that the real capture is slow."}, "known_error": "A random sample, of 69 levels of 25 defects, was repeated in HSE06 in a cell about twice as large, at one k-point. In gaps over 2 eV the levels moved by 0.3% of the gap on average, the relaxation energies by 1.5% of their mean and the barriers by 5% of theirs. In narrower gaps those were 1.3%, 7% and 27%, the last mostly in a few cases. Cross-sections typically moved under twofold, but at worst by over 10⁵ (in Ge). By the later, fuller set of those repeats, about one in nine distances between the minima, and one in seven Huang–Rhys factors, moved by 10% or more. Searching 26 crossings in all coordinates changed their barriers by about 20% of their mean, and lowered 5 by over 0.1 eV. In a small cell, VASP's HSE06 repeated 172 sums of the two relaxation energies to 0.3% of their mean in the wider gaps, and to 0.5% in the narrower. In one more it ended in another electronic state, and was 55% higher. A barrier that rests on an extended curve is rough. Searching 61 defects again, with three times the random moves, found a lower state at 7 of their 183 stable charges (4%).", "definitions": "Q is the mass-weighted distance along the straight line from the higher charge's minimum (x = 0) to the lower's (x = 1). A charge's relaxation energy is its energy at the other's structure above its own minimum. Its phonon energy is from the cell's curvature along Q about that minimum, and its Huang–Rhys factor counts the phonons in its relaxation. A barrier on the curves is the least classical energy at which the two states meet, with the carrier at its band's edge. Tunnelling or a crossing off the line can make a real activation energy far lower, and a repulsive centre's field adds to it. Marcus's is (released − λ)²/4λ, for the mean relaxation energy λ, where the two are within twofold. A capture is inverted if it releases more than the final charge's relaxation energy. Light's energies are vertical ones, between the level and that band's edge. They're given where they lie in the gap and both charges keep the carrier on the defect, and don't show that it glows. A width is at half height, for a Gaussian. It takes one vibration along the line for all those in the cell, and so is narrower than they would give wherever soft and stiff ones both take part. A cross-section is for direct capture by many phonons alone, into one final structure, and is the coefficient over √(3kT/m), with the density-of-states mass. It leaves out capture through excited or hydrogen-like states, other vibrations, Auger capture and light, so a real one can be far larger. The carrier is taken to be in its band, though many oxides trap holes by themselves. A host's atom between the sites, with an empty site beside it, has sometimes just swung aside by about 1 Å, with its bonds whole. A small v is a vacancy.", "notes_with_values_in_HSE06_unless_they_name_another_method": ["In this host HSE06 traps a hole with no defect, about 0.11 eV from its band's edge. So a defect binds one only by as much as its level is deeper than that.", "Some of these results are doubtful; see the notes after them."], "band_gap_eV": {"HSE06": 5.72, "DD-r²SCAN": 6.58, "HISS": 6.58, "r²SCAN": 4.59}, "level_above_valence_band_eV": {"HSE06": 2.08, "DD-r²SCAN": 2.62, "HISS": 2.76, "r²SCAN": 1.36}, "distance_between_the_minima_u½Å": {"HSE06": 2.96, "DD-r²SCAN": 3.0, "HISS": 3.07, "r²SCAN": 2.79}, "longest_move_of_an_atom_Å": {"HSE06": 0.17, "DD-r²SCAN": 0.16, "HISS": 0.17, "r²SCAN": 0.15}, "part_of_each_relaxation_energy_from_ions_beyond_the_cell_eV": 0.28, "states": [{"charge": -1, "net_spin_μB": 1, "structure_in_HSE06": "One N lies on a 4-fold site of O, with 3 Hf at 2.13 to 2.18 Å, 1 Sc at 2.53 Å and 5 O at 2.61 to 2.74 Å. One Sc lies on a 7-fold site of Hf, with 6 O at 2.01 to 2.24 Å and 1 N at 2.53 Å. Those two atoms are 2.53 Å apart.", "relaxation_energy_eV": {"HSE06": 1.2, "DD-r²SCAN": 1.26, "HISS": 1.34, "r²SCAN": 1.04}, "phonon_energy_meV": {"HSE06": 29, "DD-r²SCAN": 30, "HISS": 30, "r²SCAN": 29}, "Huang_Rhys_factor": {"HSE06": 35.0, "DD-r²SCAN": 36.0, "HISS": 38.0, "r²SCAN": 30.0}}, {"charge": -2, "net_spin_μB": 0, "structure_in_HSE06": "One N lies on a 4-fold site of O, with 3 Hf at 2.08 to 2.11 Å, 1 Sc at 2.22 Å and 2 O at 2.59 to 2.66 Å. One Sc lies on a 7-fold site of Hf, with 6 O at 2.06 to 2.31 Å and 1 N at 2.22 Å. Those two atoms are 2.22 Å apart.", "relaxation_energy_eV": {"HSE06": 1.29, "DD-r²SCAN": 1.33, "HISS": 1.4, "r²SCAN": 1.18}, "phonon_energy_meV": {"HSE06": 33, "DD-r²SCAN": 33, "HISS": 33, "r²SCAN": 33}, "Huang_Rhys_factor": {"HSE06": 34.0, "DD-r²SCAN": 35.0, "HISS": 37.0, "r²SCAN": 31.0}}], "electron_capture": {"reaction": "N_O–Sc_Hf(-1) + e⁻ → N_O–Sc_Hf(-2)", "centre": "repulsive", "energy_released_eV": {"HSE06": 3.64, "DD-r²SCAN": 3.96, "HISS": 3.82, "r²SCAN": 3.22}, "Marcus's_barrier_eV": {"HSE06": 1.16, "DD-r²SCAN": 1.37, "HISS": 1.09, "r²SCAN": 1.01}, "emitted_light_eV": {"HSE06": 2.35, "DD-r²SCAN": 2.63, "HISS": 2.42, "r²SCAN": 2.05}, "its_width_at_0_K_eV": {"HSE06": 0.54, "DD-r²SCAN": 0.55, "HISS": 0.56, "r²SCAN": 0.53}, "absorbed_light_that_frees_the_carrier_eV": {"HSE06": 4.84, "DD-r²SCAN": 5.22, "HISS": 5.15, "r²SCAN": 4.26}, "direct_multiphonon_cross_section_at_300_K_cm²": {"HSE06": "under 1e-24", "DD-r²SCAN": "under 1e-24", "HISS": "under 1e-24", "r²SCAN": "under 1e-24"}, "in_HSE06": {"coupling_eV_per_u½Å": 0.023, "coupling_taken_at": "N_O–Sc_Hf(-2)", "Sommerfeld_factor_at_300_K": 0.009}}, "hole_capture": {"reaction": "N_O–Sc_Hf(-2) + h⁺ → N_O–Sc_Hf(-1)", "centre": "attractive", "energy_released_eV": {"HSE06": 2.08, "DD-r²SCAN": 2.62, "HISS": 2.76, "r²SCAN": 1.36}, "barrier_rests_on_an_extended_curve_in": "DD-r²SCAN and r²SCAN", "barrier_on_the_curves_eV": {"r²SCAN": 0.03}, "Marcus's_barrier_eV": {"HSE06": 0.14, "DD-r²SCAN": 0.34, "HISS": 0.35, "r²SCAN": 0.01}, "emitted_light_eV": {"HSE06": 0.88, "DD-r²SCAN": 1.36, "HISS": 1.42, "r²SCAN": 0.32}, "its_width_at_0_K_eV": {"HSE06": 0.52, "DD-r²SCAN": 0.53, "HISS": 0.55}, "absorbed_light_that_frees_the_carrier_eV": {"HSE06": 3.37, "DD-r²SCAN": 3.95, "HISS": 4.16, "r²SCAN": 2.54}, "doubts_on_the_cross_section": "The coupling along the line is very weak, as it is where symmetry forbids it, so other vibrations, or a band just past the edge, may carry the capture. An attractive centre often captures much faster through its hydrogen-like states.", "direct_multiphonon_cross_section_at_300_K_cm²": {"HSE06": 3.8e-17, "DD-r²SCAN": 1.6e-19, "HISS": 1.3e-19, "r²SCAN": 2.1e-15}, "its_range_among_the_hybrids_in_decades": 2.5, "in_HSE06": {"coupling_eV_per_u½Å": 0.0022, "coupling_taken_at": "N_O–Sc_Hf(-1)", "Sommerfeld_factor_at_300_K": 30.0, "coefficient_at_300_K_cm³_per_s": 2.5e-10, "cross_section_cm²": {"150 K": 2.9e-17, "450 K": 6.1e-17}, "its_activation_energy_near_300_K_eV": 0.03}}, "agreement_between_methods": {"the_level_lies": {"in the gap's lower half": "HSE06, DD-r²SCAN, HISS and r²SCAN"}, "the_lower_barrier_on_the_curves_is": {"the hole's": "HSE06, DD-r²SCAN, HISS and r²SCAN"}, "the_electron's_capture_is": {"inverted": "HSE06, DD-r²SCAN, HISS and r²SCAN"}, "the_hole's_capture_is": {"inverted": "HSE06, DD-r²SCAN, HISS and r²SCAN"}, "range_of_λ_among_the_hybrids_as_percent_of_its_mean": 10}, "atoms_in_HSE06": {"orbital_that_takes_the_carrier": "By Löwdin's projections at x = 0.5 and one k-point, which can make like atoms differ, it has 62% on N1 (mostly p) and 7% on Sc1 (mostly d), and 1% on the half of the atoms that is furthest from the defect.", "bonds_and_near_distances_that_change_most_Å_from_-1_to_-2": ["N1–Sc1 2.534 → 2.217", "O1–Sc1 2.012 → 2.107", "O6–Sc1 2.237 → 2.312", "O3–Sc1 2.108 → 2.184", "Hf3–O9 2.079 → 2.153", "Hf2–N1 2.166 → 2.093"], "columns": "atom | place at x = 0, in Å from the defect's middle | move to x = 1, in Å | moments at x = 0 and 1, in μB | Bader charges likewise", "nearest_atoms": ["N1 | 0.66 -0.59 0.91 | -0.11 0.06 -0.11 | 0.69 0.00 | -1.33 -1.78", "Sc1 | -0.66 0.59 -0.91 | 0.08 -0.08 0.11 | 0.04 0.00 | 2.17 2.14", "O1 | -2.36 1.64 -1.15 | 0.02 -0.01 0.03 | 0.00 0.00 | -1.35 -1.36", "O2 | -1.73 -0.97 -0.09 | -0.10 -0.01 -0.01 | 0.04 0.00 | -1.35 -1.35", "O3 | -1.36 -0.12 -2.76 | 0.01 -0.03 0.03 | 0.00 0.00 | -1.35 -1.36", "Hf1 | 1.19 1.00 2.22 | -0.03 -0.08 -0.06 | 0.02 0.00 | 2.72 2.71", "Hf2 | -1.03 -1.61 1.79 | 0.04 0.03 -0.06 | 0.02 0.00 | 2.73 2.70", "Hf3 | 1.60 -2.04 -0.42 | -0.04 0.07 0.06 | 0.02 0.00 | 2.74 2.72", "O4 | 0.07 1.99 0.60 | -0.01 0.09 0.00 | 0.03 0.00 | -1.40 -1.40", "O5 | 0.97 -0.59 -1.82 | 0.04 -0.01 -0.07 | 0.03 0.00 | -1.41 -1.41", "O6 | 0.51 2.12 -2.04 | 0.02 0.00 0.00 | 0.00 0.00 | -1.41 -1.40", "O7 | 0.10 -0.58 3.46 | -0.01 0.01 0.00 | 0.02 0.00 | -1.40 -1.41", "O8 | 0.05 -3.23 0.58 | -0.01 0.00 0.01 | 0.00 0.00 | -1.41 -1.41", "O9 | 2.80 -3.59 -1.12 | -0.01 0.02 0.00 | 0.00 0.00 | -1.37 -1.37"]}, "curves_in_HSE06": {"columns": "x | Q in u½Å | the cell's energy in eV above its own minimum, of N_O–Sc_Hf(-1) | of N_O–Sc_Hf(-2). Brackets mark a point that the curve leaves out, as one charge's electrons are changing their state there or before it, and a dash one that wasn't obtained.", "points": ["-1.70 | -5.04 | 2.602 | 6.501", "-1.25 | -3.70 | 1.401 | 4.636", "-0.82 | -2.42 | 0.600 | 3.115", "-0.39 | -1.17 | 0.139 | 1.889", "0.00 | 0.00 | 0.000 | 1.007", "0.25 | 0.74 | 0.056 | 0.580", "0.50 | 1.48 | 0.226 | 0.265", "0.75 | 2.22 | 0.512 | 0.068", "1.00 | 2.96 | 0.913 | 0.000", "1.36 | 4.03 | 1.689 | 0.155", "1.70 | 5.04 | (2.339) | 0.624", "2.03 | 6.01 | – | 1.430", "2.35 | 6.95 | – | 2.640"]}, "host_crystal": {"primitive_cell_Å": ["5.1136 0.0000 -0.0068", "0.0000 5.1816 0.0000", "-0.8647 0.0000 5.2237"], "supercell_matrix": [[-1, 2, -1], [1, 2, 1], [2, -1, -1]], "nearest_image_Å": 12.4, "means_over_directions_in_r²SCAN": {"optical_permittivity": 4.55, "static_permittivity": 17.6, "mean_longitudinal_optical_phonon_meV": 83}, "masses_of_one_band_and_valley_in_HSE06": {"electron": {"density_of_states": 1.6, "harmonic_mean": 1.3}, "hole": {"density_of_states": 3.1, "harmonic_mean": 2.7}}}, "notes_on_the_results": {"notes_with_values_in_HSE06_unless_they_name_another_method": ["N_O–Sc_Hf(-1) is never the lowest charge (a negative U), by at least 0.12 eV: +1 and -2 are equal at 2.15 eV from the valence band's edge, though their lowest states and its own aren't all on one kind of site.", "This N_O–Sc_Hf(-2) lies 0.06 eV above the lowest that was found at that charge. The level between the two charges' lowest states is at 2.02 eV from the valence band's edge.", "In the search for starts this pair at -2 lay above its separated parts at every Fermi level, so there it isn't bound, and would last only while they can't move."]}, "run_times": ["HSE06 relaxation and search for lower electronic states in our DFT code, 3 runs (144 atoms): 35 to 53 s each on one H100.", "HSE06 in our DFT code: both charges' relaxations, the points of both curves, and the searches for lower electronic states (144 atoms): 303 s on one H100.", "HSE06 relaxation of the perfect supercell, and band edges in the primitive cell, in our DFT code (144 atoms): 19 s on one H200.", "HSE06 electron–phonon couplings with the band edges in our DFT code (144 atoms): 175 s on one H100.", "DD-r²SCAN in our DFT code: both charges' relaxations, the points of both curves, and the searches for lower electronic states (144 atoms): 287 s on one H100.", "DD-r²SCAN relaxation of the perfect supercell, and band edges in the primitive cell, in our DFT code (144 atoms): 17 s on one H200.", "HISS in our DFT code: both charges' relaxations, the points of both curves, and the searches for lower electronic states (144 atoms): 314 s on one H100.", "HISS relaxation of the perfect supercell, and band edges in the primitive cell, in our DFT code (144 atoms): 49 s on one H200.", "r²SCAN in our DFT code: both charges' relaxations, the points of both curves, and the searches for lower electronic states (144 atoms): 1,060 s on 32 vCPUs (Intel Xeon 6975P-C).", "r²SCAN relaxation of the perfect supercell, and band edges in the primitive cell, in our DFT code (144 atoms): 20 s on 32 vCPUs (AMD EPYC)."]}